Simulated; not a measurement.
{"formula": "SrScSi4N7", "space_group": "P6_3mc", "property": "Seebeck coefficient against doping and temperature", "of": {"carriers": "electrons"}, "method": {"name": "Boltzmann equation at a constant relaxation time, on r²SCAN's bands with spin–orbit coupling", "program": "The DFT code and BoltzTraP2 26.3.1", "known_error": "In our only tests with gaps over 1 eV in r²SCAN, on three oxides and TiCoSb, whose gaps reach 2.2 eV, it fell short of all 14 measured coefficients, typically by a third. Our checks add no k-points between the lines that a note describes, so a value can occasionally be off by several times what they show, above all where many bands cross near an edge, as in a supercell."}, "notes": ["Each mass is that of one parabolic band with as many electrons and the same conductivity or Seebeck coefficient.", "The values without an axis are for grains of all orientations side by side.", "While one sign of carrier conducts, the coefficient depends on how the relaxation time changes with energy, and not on its length. The second set of values has scattering in proportion to the density of states, which in doped crystals missed measurements by more, nearly always falling short, and sometimes had the wrong sign.", "Doping only moves the Fermi level in the static crystal's bands, which is crude at 10²¹ per cm³. Phonon drag and polarons are left out, and whether the crystal can be so doped or so heated isn't calculated.", "The remaining notes are on the crystal's structure and ground state.", "The gap in r²SCAN is typically 20 to 30% too narrow, by our tests."], "caution": "Some of these results are doubtful; see the notes after them.", "structure": {"cell": {"a": 5.898, "c": 9.603}, "sites": [["Sr", "2b", "1/3", "2/3", 0], ["Sc", "2b", "1/3", "2/3", 0.3727], ["Si", "2a", 0, 0, 0.4463], ["Si", "6c", 0.1737, 0.8263, 0.6826], ["N", "2a", 0, 0, 0.2546], ["N", "6c", 0.1572, 0.8428, 0.5051], ["N", "6c", 0.4921, 0.5079, 0.7393]], "relaxed_in": "r²SCAN", "starting_structure": "a calculated one from the Materials Cloud three-dimensional crystals database, as copied in the data set Massive Atomic Diversity"}, "values": {"net_doping_per_cm3": [1e+18, 1e+19, 1e+20, 1e+21], "seebeck_coefficient_microvolt_per_K": {"300 K": [-565, -372, -215, -95], "600 K": [-718, -520, -328, -156], "900 K": [-778, -580, -383, -196]}, "seebeck_coefficient_with_scattering_by_density_of_states_microvolt_per_K": {"300 K": [-447, -252, -90, -48], "600 K": [-588, -391, -207, -85], "900 K": [-672, -474, -282, -120]}, "seebeck_coefficient_by_axis_microvolt_per_K": {"a": {"300 K": [-571, -379, -223, -101], "600 K": [-729, -531, -339, -164], "900 K": [-788, -590, -393, -203]}, "c": {"300 K": [-549, -355, -193, -69], "600 K": [-678, -481, -288, -115], "900 K": [-734, -535, -339, -152]}}, "conductivity_over_relaxation_time_1e18_per_ohm_m_s": {"300 K": [0.024, 0.24, 2.3, 22], "600 K": [0.022, 0.22, 2.2, 21], "900 K": [0.019, 0.19, 1.9, 18]}, "conductivity_over_relaxation_time_by_axis_1e18_per_ohm_m_s": {"a": {"300 K": [0.026, 0.26, 2.5, 27], "600 K": [0.026, 0.26, 2.6, 26], "900 K": [0.024, 0.24, 2.4, 23]}, "c": {"300 K": [0.019, 0.19, 1.8, 13], "600 K": [0.014, 0.14, 1.3, 10], "900 K": [0.01, 0.1, 0.99, 8.1]}}, "fermi_level_above_the_conduction_band_bottom_eV": {"300 K": [-0.09, -0.03, 0.04, 0.16], "600 K": [-0.27, -0.15, -0.02, 0.13], "900 K": [-0.47, -0.29, -0.11, 0.09]}, "conductivity_mass_in_electron_masses": {"300 K": [1.2, 1.2, 1.2, 1.3], "600 K": [1.3, 1.3, 1.3, 1.4], "900 K": [1.5, 1.5, 1.5, 1.6]}, "seebeck_mass_in_electron_masses": {"300 K": [1.7, 1.8, 2.4, 3.4], "600 K": [2.8, 2.9, 3.0, 3.2], "900 K": [3.0, 3.0, 3.0, 3.1]}, "highest_power_factor_over_relaxation_time_1e10_W_per_m_K2_s": {"300 K": 20, "600 K": 50, "900 K": 69}, "doping_at_that_power_factor_per_cm3": {"300 K": 8e+20, "600 K": 1e+21, "900 K": 1e+21}, "seebeck_coefficient_at_that_power_factor_microvolt_per_K": {"300 K": -109, "600 K": -156, "900 K": -196}, "gap_of_these_bands_eV": 3.56}, "ground_state": {"method": "r²SCAN", "program": "dft", "energy_above_hull_meV_per_atom": 0, "magnetic_order": "none"}, "notes_on_the_results": {"notes": ["The bands have a gap of 3.56 eV, against a gap of 3.56 eV without spin–orbit coupling.", "Within 0.3 eV of their bottom, the conduction bands have minima at Γ (one valley), at Γ (one valley, shared by 5 bands, 0.07 eV higher) and at A (one valley, shared by 3 bands of one spin, 0.27 eV higher). Valleys with a barrier of under 15 meV between them count as one. Where the coupling parts the spins, a valley that is named for a point may lie beside it. Where two bands cross, the interpolation can make the crossing look like a valley.", "The sums count the calculated bands' states within 1.2 eV of the band edges, with BoltzTraP2's limit on the Fermi function's argument (fd._FD_XMAX) set to 60. For the second set, our script finds the mean squared velocity at each energy in bins of 0.005 meV, on up to eight randomly shifted k-meshes.", "BoltzTraP2 interpolated the bands from 225 k-points that symmetry leaves distinct, and misses further points near the edges by about 2 meV. The crystal's lattice planes lie up to 9.6 Å apart, so each k-point near a band edge was put on a line of 16 across the zone, at right angles to those planes. As a check, the sums were repeated with lines of half as many, and with a Fourier series that is smoother from one line to the next, each time with other random shifts. That changes the given tables of Seebeck coefficients and conductivities by 2% or less, with a coefficient's size taken as at least 86 μV/K and at most 500.", "The highest power factor is sought among the dopings of 10¹⁷ to 10²¹ per cm³ that give the coefficient the carriers' own sign, and leave the Fermi level within 0.5 eV of the gap. At 600 and 900 K it is still rising at one of those limits."]}, "run_times": {"this_property": ["r²SCAN+SOC single point with band energies, 4 runs (26 atoms, 48 k-points): from 19 s (bands at 3 k-points) to 5.5 min (bands at 126 k-points) on 16 vCPUs, summing to 8.6 min.", "BoltzTraP2, band interpolation and Boltzmann transport, 3 runs (26 atoms, 40 bands): from 33 s (225 irreducible k-points) to 50 s (133 irreducible k-points) on 4 vCPUs (AMD EPYC), summing to 2.0 min.", "BoltzTraP2, band interpolation and search for valleys (26 atoms, 40 bands, 105 irreducible k-points): 3 s on 4 vCPUs (AMD EPYC).", "Together these used 2.4 vCPU-hours."]}}